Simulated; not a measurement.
{"formula": "CaTiGeO5", "space_group": "C2/c", "property": "electronic permittivity and Born charges", "method": {"name": "HSE06 perturbation theory, with the ions held, on the structure from r²SCAN", "program": "dft", "known_error": "In our tests of HSE06 on 19 crystals without moments, the electronic permittivity was typically 2% from the measured one, and at worst 35% too low."}, "notes": ["Those differ slightly, which adds to the error of any difference between the runs, and can by itself fail a check.", "The indices and the reflectance, at normal incidence, hold well below the gap and above the vibrations, and the polarisability is by Clausius and Mossotti's relation. A single permittivity is a mean over directions, and the single index and the reflectance follow from the mean electronic permittivity. The principal indices are listed lowest first, and the birefringence is their spread.", "Tensors have x along a and y in the plane of a and b, and a Born tensor is that of the atom at its site's listed position, with a row for each direction of the field. An element's sites are numbered in the structure's order.", "The remaining notes are on the crystal's structure and ground state.", "In a wide-gap oxide of Ti, V, Nb, Ta, Mo or W, the gap in r²SCAN is typically 0 to 15% below the measured edge of absorption, by our tests."], "caution": "Some of these results are doubtful; see the notes after them.", "values": {"electronic_permittivity": 3.99, "refractive_index": 2.0, "principal_refractive_indices": [1.933, 1.948, 2.104], "birefringence": 0.171, "reflectance_below_the_gap": 0.111, "electronic_polarisability_Å3_per_formula_unit": 11.5, "electronic_permittivity_tensor": [[3.8, 0, -0.2], [0, 3.79, 0], [-0.2, 0, 4.36]], "born_charges_e": [{"site": "Ca", "mean": 2.47, "tensor": [[2.5, 0, 0.15], [0, 2.67, 0], [0.15, 0, 2.25]]}, {"site": "Ti", "mean": 6.11, "tensor": [[5.69, 0.01, -1.35], [0.51, 4.94, 0.09], [-0.49, 1.01, 7.69]]}, {"site": "Ge", "mean": 3.6, "tensor": [[3.4, 0, 0.71], [0, 3.93, 0], [-0.19, 0, 3.46]]}, {"site": "O1", "mean": -3.17, "tensor": [[-2.0, 0, 1.88], [0, -1.9, 0], [1.87, 0, -5.6]]}, {"site": "O2", "mean": -2.2, "tensor": [[-1.81, 0.23, 0.14], [0.11, -2.78, -0.7], [0.13, -0.72, -1.99]]}, {"site": "O3", "mean": -2.31, "tensor": [[-2.99, -0.66, -0.84], [-0.78, -2.04, -0.33], [-0.8, -0.4, -1.9]]}]}, "structure": {"cell": {"a": 6.67, "b": 8.881, "c": 7.133, "beta": 113.68}, "sites": [["Ca", "4e", 0, 0.3256, 0.25], ["Ti", "4a", 0, 0, 0], ["Ge", "4e", 0, 0.6815, 0.25], ["O", "4e", 0, 0.0669, 0.25], ["O", "8f", 0.1055, 0.2088, 0.6065], ["O", "8f", 0.1902, 0.4424, 0.921]], "relaxed_in": "r²SCAN", "starting_structure": "a calculated one from the Materials Project"}, "ground_state": {"method": "r²SCAN", "program": "dft", "energy_above_hull_meV_per_atom": 0, "magnetic_order": "none"}, "notes_on_the_results": {"notes": ["The field's k-mesh was a little too coarse. So HSE06's response is corrected by two thirds of the change that r²SCAN shows from that mesh to a converged one, since HSE06's electronic permittivity changed by about that share in our tests. Uncorrected, the mean electronic permittivity is 3.94.", "The structure's stability wasn't tested in HSE06. In r²SCAN a vibration at Γ is imaginary, at 90i cm⁻¹."]}, "run_times": {"this_property": ["HSE06 single point (16 atoms, 16 k-points): 14 s on 16 vCPUs (AMD EPYC).", "HSE06 DFPT permittivity and Born charges with their ground state (16 atoms, 16 k-points): 7.2 min on 16 vCPUs (AMD EPYC).", "r²SCAN DFPT permittivity and Born charges with their ground state (16 atoms, 16 k-points): 31 s on 16 vCPUs (AMD EPYC).", "r²SCAN DFPT permittivity and Born charges with their ground state (16 atoms, 48 k-points, 48-point k-mesh for the density and further k-points of its own for the field's response): 25 s on 16 vCPUs (AMD EPYC).", "Together these used 2.2 vCPU-hours."]}}